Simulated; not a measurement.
{"formula": "Fr2TaAt6", "space_group": "I4/mmm", "property": "refractive index and optical absorption", "method": {"name": "r²SCAN+rVV10 by independent particles, moved to HSE06's gap, without excitons, local fields, phonons or spin–orbit coupling", "program": "dft", "known_error": "In our test on PbTe, whose gap spin–orbit coupling nearly closes, this method falsely made it a solar cell of 28% efficiency."}, "notes": ["Spin–orbit coupling, which is left out, may change the gap and this spectrum.", "The onsets share the error of HSE06's gap. In our one test on a magnet of a 4d or 5d metal HSE06's gap was about 2 eV wider than the measured one, and in 44 magnetic insulators of 3d metals it missed by 0.7 eV on average.", "The remaining notes are on the crystal's structure and ground state.", "Nearly all the compounds of At and Fr from which the hull is built are copies of like elements' compounds, so a missing competing phase is likelier than usual.", "Spin–orbit coupling, left out unless a result names it, is strong in At. In our r²SCAN tests it raised four astatides' formation energies by 0.2 eV per At atom, lowered KAtF₄'s by as much, and narrowed the astatides' gaps by up to 0.9 eV.", "The ground state's band edges weren't searched for again with spin–orbit coupling, so its gap with that may be too wide. The ground state's two gaps alone don't show whether spin–orbit coupling has inverted the bands.", "The magnetic orders were compared without spin–orbit coupling, which is strong on Ta, and can change which is lowest.", "r²SCAN+rVV10 can choose the wrong magnetic order, or give one to a crystal that really has none."], "caution": "Some of these results are doubtful; see the notes after them.", "values": {"refractive_index_at_long_wavelengths": 2.33, "electronic_permittivity": 5.42, "refractive_index_at_589_nm": 2.77, "refractive_index_at_589_nm_by_polarisation": {"across c": 2.63, "along c": 3.04}, "birefringence_at_long_wavelengths": 0.134, "birefringence_at_589_nm": 0.414, "abbe_number": null, "onset_of_direct_absorption_at_1_per_μm_eV": 2.17, "onset_above_band_gap_eV": 1.21, "onset_of_direct_absorption_at_10_per_μm_eV": 2.38, "direct_absorption_at_589_nm_per_μm": 0.59, "efficiency_of_an_ideal_solar_cell_0.5_μm_thick_by_direct_absorption_percent": 9.5}, "structure": {"cell": {"a": 8.529, "c": 11.408}, "sites": [["Fr", "4d", 0, 0.5, 0.25], ["Ta", "2a", 0, 0, 0], ["At", "4e", 0, 0, 0.2513], ["At", "8h", 0.2418, 0.2418, 0]], "relaxed_in": "r²SCAN+rVV10", "starting_structure": "a guess, made by putting other elements into another crystal's structure, with its cell estimated from like compounds, by learned potentials and a fit to DFT's volumes"}, "ground_state": {"method": "r²SCAN+rVV10", "program": "dft", "energy_above_hull_meV_per_atom": 0, "magnetic_order": "antiferromagnetic", "kind_of_order_is_decided_in_this_method": false}, "notes_on_the_results": {"notes": ["Spin–orbit coupling takes much of r²SCAN+rVV10's gap, so this spectrum, which lacks it, may be far from the real one.", "Every transition is moved up by 0.75 eV, which makes the least direct gap 0.96 eV, as in HSE06. That is also its band gap.", "The transition across r²SCAN+rVV10's least direct gap is forbidden or nearly so: its Kane energy 2|p|²/m is under 0.01 eV. The first transition at that point whose mean Kane energy is 1 eV or more lies 1.53 eV higher.", "Direct absorption that is under 1 per μm, but can still matter in a thick piece, begins at the least direct gap of 0.96 eV.", "Some polarisation reaches 1 per μm at 2.10 eV, and at 2.26 eV all of them do, a spread of 0.16 eV. By axis, it is first reached at 2.26 eV across c and 2.10 eV along c.", "Up to 8 eV, the mean ε₂, smoothed by 0.1 eV, has peaks of 5.9 at 2.5 eV, 3.8 at 5.0 eV and 7.6 at 7.0 eV.", "Light of 589 nm lies above the direct gap, so the index there is the real part of a complex one, which we haven't tested and which can change fast with the wavelength. The mean index doesn't rise from 656 nm to 486, where it is 2.59 and 2.53, so it has no Abbe number.", "Sunlight (AM1.5G) offers 50.4 mA/cm² above the band gap of 0.96 eV, of which a film 500 nm thick on a mirror, with no reflection at its front, absorbs 16.1. With only the radiative loss of a perfect absorber with that gap, a film's efficiency would be 9.5%. That is as uncertain as the absorption near the edge.", "The shift exceeds the gap that it corrects, so the strength of the absorption near the edge is uncertain. Where that absorption is strong, the index is uncertain too, even at long wavelengths. In a magnet one shift for all transitions is crude, and those within an ion's own shell, which colour many such crystals, are missing. With At, spin–orbit coupling could lower the edge by anything from almost nothing to about 1.2 eV, and no value from this spectrum is corrected for that. If p, d or f levels of At form a band edge, spin–orbit coupling mixes them, which can brighten a weak or forbidden transition, though not one that parity forbids, and can shrink the spread between polarisations.", "The remaining notes are on the crystal's structure and ground state.", "The crystal's relaxation began in space group Fm-3m with 9 atoms in the primitive cell, and didn't keep that symmetry.", "The magnetic order is undecided, since the lowest states are too close to rank with confidence.", "Calculated moments can open a gap as narrow as this crystal's in one that is really a metal, as r²SCAN's do in TaSe₂, though a real gap may also be wider."]}, "run_times": {"this_property": ["HSE06 single point with band energies, 2 runs (18 atoms, 4 k-points, spin-polarised): 32 s (bands at 1 k-point) and 87 s (bands at 3 k-points) on 32 vCPUs (Intel Xeon).", "HSE06 single point (18 atoms, 4 k-points, spin-polarised): 29 s on 32 vCPUs (Intel Xeon).", "r²SCAN+rVV10 single point with independent-particle optics, 2 runs (18 atoms, 54 k-points, spin-polarised): 30 s (1 k-point for the optics, 36 empty bands) and 24 min (145 empty bands, k·p interpolation between the k-points) on 16 vCPUs (AMD EPYC).", "Together these used 7.8 vCPU-hours."]}}